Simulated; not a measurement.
{"formula": "Ca3Au3In", "space_group": "C2/m", "property": "orbital make-up of the electronic states", "method": {"name": "r²SCAN, with Löwdin's projections of the states", "program": "our DFT code", "known_error": "In our tests on 61 crystals, our DFT code and VASP agreed within 0.05 eV on a centre and 1 point on a share nine times in ten, but another choice of orbitals often changes a share by 10 to 60% of itself, and typically moves a centre by 0.1 eV, or by 0.3 for an early metal's d and 0.7 for a metal's p."}, "notes": ["Our DFT code projects the states on free atoms' orbitals, made orthogonal by Löwdin's method, and our own script averages over energy, so counts and shares are approximate.", "A shell's centre is the mean energy of the middle 80% of its filled states, over all its element's atoms, and its marks are the means around their 10% and 90% points. Its count includes its share of the bonds, so a formally empty shell has one too.", "Energies are from the Fermi level, and states are counted down to −12 eV, or −17 for In 5s and In 5p. A shell may have gaps between its marks, so its centre is a mean and needn't be a level. Weight in a distant band can pull a mark far out, and the centre too.", "Densities of states are of both spins, and are converged to about 5%, except beside narrow peaks and in dips. Those at the Fermi level are averaged over about 0.1 eV, so beside a steep edge they take in its tail.", "The rest of the states lies in shells that aren't named, such as most elements' outer s, or in no orbital, as between the atoms. Most metals' empty p shells aren't projected on, so their neighbours' counts and shares take in part of that weight.", "The empty d shell of Ca is projected on for the shares, and not for the counts.", "The d shell of Ca is wide enough to take in part of the neighbours' states, so its weight at the Fermi level can be too high.", "These states are calculated without spin–orbit coupling, which would split Au 5d and In 5p."], "caution": "The crystal's structure or ground state is in some doubt; see the notes after the results.", "structure": {"cell": {"a": 11.716, "b": 4.294, "c": 14.914, "beta": 109.63}, "sites": [["Ca", "4i", 0.0112, 0, 0.3779], ["Ca", "4i", 0.1109, 0, 0.924], ["Ca", "4i", 0.2366, 0, 0.2236], ["Au", "4i", 0.3755, 0, 0.4537], ["Au", "4i", 0.3865, 0, 0.9243], ["Au", "4i", 0.4864, 0, 0.772], ["In", "4i", 0.2734, 0, 0.6036]], "relaxed_in": "r²SCAN", "starting_structure": "a calculated one from the Alexandria database"}, "values": {"filled_shells": {"Au 5d": {"electrons_per_atom": 9.8, "centre_eV": -4.78, "lower_mark_eV": -5.6, "upper_mark_eV": -3.9}, "In 5s": {"electrons_per_atom": 1.6, "centre_eV": -5.46, "lower_mark_eV": -8.1, "upper_mark_eV": -1.5}, "In 5p": {"electrons_per_atom": 2.7, "centre_eV": -2.59, "lower_mark_eV": -5.9, "upper_mark_eV": -0.3}}, "states_at_the_fermi_level_per_eV_per_atom": 0.5, "mean_states_per_eV_per_atom_in_ranges_from_the_fermi_level": {"−1.5 to 0 eV": 0.37, "−0.3 to 0 eV": 0.52, "0 to 0.3 eV": 0.56, "0 to 1.5 eV": 0.58}, "shares_at_the_fermi_level_percent": {"Ca 3d": 35, "In 5p": 22, "Au 5d": 5, "In 5s": 2, "the rest": 36}, "states_at_the_fermi_level_per_eV_per_atom_of_its_element": {"Ca 3d": 0.41, "Au 5d": 0.058, "In 5s": 0.073, "In 5p": 0.79}}, "ground_state": {"method": "r²SCAN", "program": "our DFT code", "energy_above_hull_meV_per_atom": 66, "magnetic_order": "none"}, "notes_on_the_results": {"notes": ["Within 1.5 eV of the Fermi level the density of states, per eV and atom and averaged over about 0.1 eV, is highest (0.66) at +0.60 eV. Within 1.5 eV of the Fermi level it is lowest (0.27) at the lower end of that range.", "The remaining notes are on the crystal's structure and ground state.", "The crystal lies 66 meV per atom above another structure of this formula, one from the Materials Project in space group Pnma."]}, "run_times": {"this_property": ["Our DFT code, r²SCAN single point with density of states, 2 runs (14 atoms, 9×9×9 k-mesh, 17×17×17 k-mesh for the density of states): 6.9 to 7.0 min each on 16 vCPUs (Intel Xeon).", "Of these, the runs added for the analysis of the shells (methods run: r²SCAN) used 1.8 vCPU-hours.", "Of these, the runs added for the analysis of the Fermi level (methods run: r²SCAN) used 1.9 vCPU-hours.", "A calculation may also rest on runs that weren't added for it."]}}